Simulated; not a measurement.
{"formula": "Ag2Au6Ga", "space_group": "Immm", "property": "orbital make-up of the electronic states", "method": {"name": "r²SCAN, with Löwdin's projections of the states", "program": "our DFT code", "known_error": "In our tests on 61 crystals, our DFT code and VASP agreed within 0.05 eV on a centre and 1 point on a share nine times in ten, but another choice of orbitals often changes a share by 10 to 60% of itself, and typically moves a centre by 0.1 eV, or by 0.3 for an early metal's d and 0.7 for a metal's p."}, "notes": ["Our DFT code projects the states on free atoms' orbitals, made orthogonal by Löwdin's method, and our own script averages over energy, so counts and shares are approximate.", "A shell's centre is the mean energy of the middle 80% of its filled states, over all its element's atoms, and its marks are the means around their 10% and 90% points. Its count includes its share of the bonds, so a formally empty shell has one too.", "Energies are from the Fermi level, and states are counted down to −12 eV, or −17 for Ga 4s and Ga 4p. A shell may have gaps between its marks, so its centre is a mean and needn't be a level. Weight in a distant band can pull a mark far out, and the centre too.", "Densities of states are of both spins, and are converged to about 5%, except beside narrow peaks and in dips. Those at the Fermi level are averaged over about 0.1 eV, so beside a steep edge they take in its tail.", "These states are calculated without spin–orbit coupling, which would split Au 5d."], "caution": "Some of these results are doubtful; see the notes after them.", "values": {"filled_shells": {"Ag 4d": {"electrons_per_atom": 9.9, "centre_eV": -4.23, "lower_mark_eV": -5.8, "upper_mark_eV": -2.7}, "Au 5d": {"electrons_per_atom": 9.7, "centre_eV": -4.41, "lower_mark_eV": -6.2, "upper_mark_eV": -2.7}, "Ga 4s": {"electrons_per_atom": 1.4, "centre_eV": -6.92, "lower_mark_eV": -9.6, "upper_mark_eV": -1.2}, "Ga 4p": {"electrons_per_atom": 2.4, "centre_eV": -4.43, "lower_mark_eV": -7.2, "upper_mark_eV": -0.6}}, "states_at_the_fermi_level_per_eV_per_atom": 0.24, "mean_states_per_eV_per_atom_in_ranges_from_the_fermi_level": {"−1.5 to 0 eV": 0.26, "−0.3 to 0 eV": 0.26, "0 to 0.3 eV": 0.23, "0 to 1.5 eV": 0.28}, "shares_at_the_fermi_level_percent": {"Au 5d": 19, "Ga 4p": 18, "Ga 4s": 4, "Ag 4d": 3, "the rest": 56}, "states_at_the_fermi_level_per_eV_per_atom_of_its_element": {"Ag 4d": 0.037, "Au 5d": 0.069, "Ga 4s": 0.082, "Ga 4p": 0.39}}, "structure": {"cell": {"a": 4.195, "b": 7.862, "c": 10.73}, "sites": [["Ag", "4i", 0, 0, 0.1372], ["Au", "4g", 0, 0.3052, 0], ["Au", "8l", 0, 0.2477, 0.3315], ["Ga", "2c", 0.5, 0.5, 0]], "relaxed_in": "r²SCAN", "starting_structure": "a calculated one from the Alexandria database"}, "ground_state": {"method": "r²SCAN", "program": "our DFT code", "energy_above_hull_meV_per_atom": 93, "magnetic_order": "none"}, "notes_on_the_results": {"notes": ["Within 1.5 eV of the Fermi level the density of states, per eV and atom and averaged over about 0.1 eV, is highest (0.33) at +1.00 eV. Within 1.5 eV of the Fermi level it is lowest (0.22) at +0.10 eV.", "The rest of the states lies in shells that aren't named, such as most elements' outer s, or in no orbital, as between the atoms. At the Fermi level it is so large that the named shells are a poor description. Most metals' empty p shells aren't projected on, so their neighbours' counts and shares take in part of that weight."]}, "run_times": {"this_property": ["Our DFT code, r²SCAN single point with density of states (9 atoms, 10×10×10 k-mesh, 18×18×18 k-mesh for the density of states): 2.2 min on 16 vCPUs (Intel Xeon)."]}}